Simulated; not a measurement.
{"formula": "Mg2Cd2TeSe3", "space_group": "C2", "property": "point defect", "of": {"defect": "Ni on Mg's site"}, "method": {"name": "r²SCAN+rVV10 supercell at one k-point, searched from several starting structures in PBEsol, corrected for its size, and set against HSE06's band edges", "program": "VASP 6.6.1, with our DFT code for the band edges and the permittivity, and pydefect 0.10.1 for the correction", "known_error": "Twenty-nine levels of Ti to Cu, nearly all in tetrahedral semiconductors, were 0.2 eV from measured ones on average, but both in gaps of over 3.5 eV were 0.8 too high; formation energies were 0.5 eV off for Schottky and Frenkel pairs, nearly all in halides, and a like calculation of neutral oxygen vacancies was 0.8 eV off."}, "notes": ["Charges from +4 to −2 were calculated, in a supercell of 48 atoms whose images lie 11.5 Å apart. There, at one mean-value k-point, away from Γ, VASP relaxed 30 defect structures with PBEsol, and then, with r²SCAN+rVV10, the best at each charge that the defect held. A relaxation stops, often at its first step in the second functional, once it is predicted to gain under 4 meV more in the first or 8 meV in the second, and that gain is counted. One that runs out of steps may have up to 50 meV left. The size correction (after Kumagai and Oba) uses a static permittivity of 8.2 to 8.3 by axis.", "Where Ni has a partly filled d or f shell, its levels are less sure, since r²SCAN misplaces such a shell.", "The remaining notes are on the crystal's structure and ground state.", "The gap in r²SCAN+rVV10 is typically 20 to 30% too narrow, by our tests.", "With spin–orbit coupling a gap in r²SCAN+rVV10 is usually too narrow, so it needn't be nearer the real one than the gap without."], "caution": "Some of these results are doubtful; see the notes after them.", "structure": {"cell": {"a": 13.672, "b": 6.128, "c": 6.129, "beta": 116.44}, "sites": [["Mg", "4c", 0.132, 0, 0.3975], ["Cd", "4c", 0.128, 0.4753, 0.8691], ["Te", "2a", 0, 0.7496, 0], ["Se", "2b", 0, 0.2245, 0.5], ["Se", "4c", 0.25, 0.2359, 0.2595]], "relaxed_in": "r²SCAN+rVV10", "starting_structure": "a calculated one from the Open Quantum Materials Database"}, "values": {"host_band_gap_eV": 2.38, "stable_charges": [1, 0, -1], "transition_levels": [{"charges": "+1/0", "above_valence_band_eV": 0.43, "below_conduction_band_eV": 1.95}, {"charges": "0/-1", "above_valence_band_eV": 2.08, "below_conduction_band_eV": 0.3}], "formation_energy_with_fermi_level_at_valence_band_top_eV": {"+2": 0.7, "+1": 0.21, "0": 0.64, "-1": 2.72, "-2": 5.98}, "formation_energy_with_fermi_level_in_mid_gap_eV": 0.64, "growth_for_these_energies": {"favours_the_defect": "most", "chemical_potentials_from_elements_at_0_K_eV": {"Ni": 0.0, "Mg": -2.11}, "in_equilibrium_with": ["the phases into which the crystal would decompose, in its place", "solid CdSe from the Materials Project", "solid CdTe from the Materials Project", "solid MgSe from the Materials Project", "solid NiTe (structure by analogy)"]}, "unpaired_electrons": {"+1": 3, "0": 2, "-1": 1}, "capture_of_a_carrier": {"charge_before": 1, "captures": "electron", "zero_phonon_line_eV": 1.95, "relaxation_energy_eV": 0.24, "mean_phonon_energy_meV": 23, "huang_rhys_factor": 10.6, "classical_barrier_to_nonradiative_capture_eV": 3.01, "emission_peak_if_radiative_eV": 1.71, "emission_width_at_300_K_eV": 0.27}}, "ground_state": {"method": "r²SCAN+rVV10", "program": "our DFT code", "energy_above_hull_meV_per_atom": 49, "magnetic_order": "none"}, "notes_on_the_results": {"notes": ["Aligned by the mean electrostatic potential, HSE06's valence-band top lies 0.28 eV below r²SCAN+rVV10's, and its conduction-band bottom 0.14 eV above r²SCAN+rVV10's, whose gap is 1.96 eV with the supercell's settings. These values leave out spin–orbit coupling, which narrows the ground state's gap by 0.15 eV. Unless it is said below, a deep level stays put while those edges move, so its depth changes by that edge's shift.", "At a charge of 0, with two unpaired electrons and 82% of the atoms' spin on one Ni, it has 3 Se at 2.41 Å and 1 Te at 2.61 Å, where Mg had 3 Se at 2.57 Å and 1 Te at 2.76 Å. At a charge of −1, with one unpaired electron and 92% of the atoms' spin on one Ni, it has 3 Se at 2.39 to 2.42 Å and 1 Te at 2.58 Å, where Mg had 3 Se at 2.57 Å and 1 Te at 2.76 Å. At a charge of +1, with three unpaired electrons and 61% of the atoms' spin on one Ni, it has 3 Se at 2.37 Å and 1 Te at 2.55 Å, where Mg had 3 Se at 2.57 Å and 1 Te at 2.76 Å.", "These energies put the crystal 49 meV per atom above its competing phases of other formulas, so it is taken as level with them, which narrows the chemical potentials' range or fixes them.", "At a charge of +1 the defect can capture an electron from the conduction-band bottom, which frees 1.95 eV. The atoms then move, by 2.4 amu^½ Å in mass-weighted distance, and give 0.24 eV to phonons, so the emission peaks at 1.71 eV. Of that relaxation, 0.10 eV is the correction for the cell's size, mostly for the ions' polarisation beyond it. The motion and its forces are only those within the cell. By the forces that set off that motion, the phonons' mean energy is 23 meV, and so the Huang–Rhys factor is 11. That makes the band 0.18 eV wide at half its height in the cold, and 0.27 eV at 300 K. The two states' parabolas cross 3.0 eV up, which is the classical barrier to capture without light. Any error in HSE06's gap passes into these energies. Stiff modes rule the phonons' mean energy, so the Huang–Rhys factor is a lower bound. This isn't the light of a transition within Ni's own d or f shells, which wasn't calculated. In our tests in GaN, this method's emission peaks were 0.15 to 0.9 eV too low.", "These numbers aren't settled, and are only for information. With the Fermi level at the valence-band top, the formation energy came out at 2.65 eV at a charge of +4.", "With the Fermi level at the valence-band top, the formation energy is 1.57 eV at a charge of +3. By these runs that charge is never stable, and in a larger cell the defect may not keep it.", "At a charge of +2, where it isn't stable, the last carriers may be the band's own, which only so small a cell holds near the defect. An electron that might trap itself beside it wasn't sought. Only the nearest neighbours are listed, so longer bonds may be left out."]}, "run_times": {"this_property": ["Our DFT code, r²SCAN single point, 2 runs (8 atoms): 8 s (36 k-points) and 30 s (200 k-points) on 4 vCPUs.", "Our DFT code, r²SCAN single point with band energies (8 atoms, 36 k-points, bands at 106 k-points): 9 s on 16 vCPUs (AMD EPYC).", "Our DFT code, r²SCAN single point with band energies, 2 runs (8 atoms): 8 s (75 k-points, bands at 4 k-points) and 13 s (36 k-points, bands at 5 k-points) on 4 vCPUs.", "Our DFT code, HSE06 single point (8 atoms, 48 k-points): 44 s on 16 vCPUs (AMD EPYC).", "Our DFT code, r²SCAN DFPT Γ-point phonons, permittivity and Born charges with their ground state (8 atoms, 72 k-points, 7×7×7 k-mesh for the density and further k-points of its own for the field's response): 2.6 min on 16 vCPUs (AMD EPYC).", "pydefect, finite-size charge corrections, 35 runs: 2 to 3 s each on 4 vCPUs (AMD EPYC), summing to 99 s.", "Its runs, timed or not, include those on the perfect crystal, and any on an element, but not those behind its hull of competing phases."]}}